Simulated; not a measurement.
{"molecule": "SCl3", "what": "The cross section and rate for the ionisation of sulfur trichloride by electrons, with its polarisability, in the gas", "formula": "Cl3S", "about": "Each species is calculated as one molecule in vacuum, in its lowest form found. Molecules are chosen to fill series, and some have never been made.", "series": ["The ions of MCl3, in the gas", "The ions of SF₃₋ₙClₙ, in the gas", "The ions of SClₙ, in the gas"], "method": {"structure": "The lowest form found of the neutral, a doublet, from starts that the learned potential OrbMol-v2 proposed. It was relaxed in ωB97X-D3(BJ), in PySCF.", "cross_section": "The binary-encounter-Bethe (BEB) model of Kim and Rudd (Phys. Rev. A 50, 3954), a formula with no fitted constant, on the binding and kinetic energies of Hartree–Fock orbitals from PySCF 2.15.1. Those are in def2-TZVP. The level with the largest share (93%) of the orbital that ωB97X-D3(BJ)'s ion lacks is moved to ωB97M-V's vertical ionisation energy, as is any that lies above that, and the others keep Hartree–Fock's energies, which are often too deep. The rates depend strongly on those levels, so they're rougher than the peak. It's the total over all the ions that a collision gives, but leaves out excitation followed by autoionisation. Orbitals of like energies are listed together. Atoms beyond Ne have that basis uncontracted, and SBKJC core potentials, after Huo and Kim (Chem. Phys. Lett. 319, 576). Ionisation from those cores is left out.", "on_G₀W₀'s_levels": "The same sum, on ωB97X-D3(BJ)'s orbitals in that basis, with their binding energies from PySCF's G₀W₀ (density-fitted, by analytic continuation), and with no level moved. Each estimates a band of the photoelectron spectrum, without spin–orbit coupling, though beyond about 20 eV a real band often breaks up into satellites. Levels that DFT puts deeper than 40 eV only keep DFT's energies, and are marked so. A level's make-up is Löwdin's, in the free atoms' orbitals. Each spin has levels of its own, which only roughly stand for the ion's multiplets.", "dipole_and_polarisability": "ωB97M-V without its VV10 term, in PySCF, with all electrons in x2c-TZVPPall and diffuse functions. The polarisability is the electronic part alone, from the dipole in small static fields."}, "checks_against_measurements": ["On 13 measured peak cross sections of main-group molecules (etchants, CO2 and halides of Si, Ga, Ge and Sn), BEB on Hartree–Fock's levels is off by a mean of 1.54 Å² (20.6%), and it misses the limits that were set beforehand (20% in values, 50% in their differences, and 85% of those with the right sign). Its mean signed error is -9.8%, and its largest is 3.71 Å². Its differences between related molecules are 38% off, and 10 of the 11 that are clearly not zero have the right sign. On those 13, BEB on G₀W₀'s levels is off by 22.7%, and misses the limits too. On 7 more (alcohols, oxides of nitrogen and C2H2), which are too few to judge, the two are off by 12.5% and 20.6%, or 16.1% and 19.5% with a rough value for SiMe4.", "The rates, and the cross sections away from the peak, aren't checked.", "On 240 measured photoelectron bands up to 20 eV, of 50 small closed-shell molecules with no metal (matched in order), G₀W₀ is off by a mean of 0.24 eV (1.6%) and at most 1.0 eV, which passes the limit of 3% that was set beforehand. On 58 measured first bands of closed shells, many with heavy atoms, G₀W₀ is off by a mean of 0.15 eV (1.3%) and at most 0.5 eV, which passes the limit of 3% that was set beforehand. Radicals' aren't checked.", "On 16 measured polarisabilities (of hydrides, halides, three metallocenes and OsO4), ωB97M-V is off by a mean of 0.31 Å³ (3.6%), which passes the limit of 6% that was set beforehand, as do its trends. It had no case like this one, so this counts as unchecked."], "vertical_ionisation_energy_eV": {"ωB97M-V": 9.44, "PBE0-D3(BJ)": 9.51, "r²SCAN-D4": 9.39, "B2GP-PLYP-D3(BJ)": 9.45, "CCSD(T)": 9.35}, "Hartree–Fock_orbitals_[binding_eV,kinetic_eV,electrons]": [[10.7, 28.5, 1, "moved to the ionisation energy"], [11.2, 25.1, 1], [11.9, 25.9, 1], [12.6, 24.7, 3], [12.8, 24.5, 1], [13.1, 23.6, 2], [13.6, 23.6, 2], [14.2, 22.8, 1], [14.6, 22.7, 1], [15.5, 20.0, 1], [16.7, 20.0, 2], [16.8, 22.0, 1], [17.6, 21.6, 2], [24.4, 17.4, 1], [25.6, 17.6, 1], [29.6, 14.4, 2], [30.5, 14.9, 2], [33.4, 11.7, 2]], "BEB_cross_section_Å²": {"10 eV": 0.0445, "12 eV": 0.261, "15 eV": 1.5, "20 eV": 4.42, "30 eV": 8.45, "50 eV": 11.7, "70 eV": 12.3, "100 eV": 11.8, "200 eV": 9.16, "500 eV": 5.24, "1000 eV": 3.14}, "its_peak": {"eV": 70, "Å²": 12.3}, "BEB_rate_coefficient_for_Maxwellian_electrons_m³_per_s": {"kT = 2 eV": {"value": 2.3e-16, "with_the_methods'_highest_and_lowest_ionisation_energies": [2.2e-16, 2.3e-16]}, "kT = 3 eV": {"value": 2.1e-15, "with_the_methods'_highest_and_lowest_ionisation_energies": [2.1e-15, 2.1e-15]}, "kT = 5 eV": {"value": 1.5e-14, "with_the_methods'_highest_and_lowest_ionisation_energies": [1.5e-14, 1.5e-14]}, "kT = 10 eV": {"value": 8.4e-14, "with_the_methods'_highest_and_lowest_ionisation_energies": [8.3e-14, 8.4e-14]}}, "on_G₀W₀'s_levels": {"G₀W₀_levels_[binding_eV,kinetic_eV,electrons,make-up]": [[9.6, 28.7, 1, "60% Cl 3p, 33% S 3p"], [10.9, 25.9, 1, "72% Cl 3p, 20% S 3p"], [11.2, 26.0, 1, "77% Cl 3p"], [11.7, 24.9, 3, "100% Cl 3p"], [12.0, 24.6, 2, "98% Cl 3p"], [12.3, 23.2, 2, "96% Cl 3p"], [12.7, 23.9, 1, "93% Cl 3p"], [13.4, 22.8, 2, "97% Cl 3p"], [14.5, 19.5, 1, "62% Cl 3p, 36% S 3p"], [15.1, 19.1, 1, "49% S 3p, 48% Cl 3p"], [15.9, 21.6, 2, "56% Cl 3p, 32% S 3p"], [16.2, 21.7, 2, "57% Cl 3p, 32% S 3p"], [21.6, 17.7, 1, "46% Cl 3s, 37% S 3s"], [22.1, 17.8, 1, "48% Cl 3s, 37% S 3s"], [25.4, 14.6, 3, "85% Cl 3s"], [25.8, 15.2, 1, "87% Cl 3s"], [28.5, 11.6, 2, "53% Cl 3s, 35% S 3s"]], "BEB_cross_section_Å²": {"10 eV": 0.0268, "12 eV": 0.342, "15 eV": 2.16, "20 eV": 5.59, "30 eV": 10.1, "50 eV": 13.6, "70 eV": 14.1, "100 eV": 13.4, "200 eV": 10.2, "500 eV": 5.78, "1000 eV": 3.45}, "its_peak": {"eV": 67, "Å²": 14.1}, "BEB_rate_coefficient_for_Maxwellian_electrons_m³_per_s": {"kT = 2 eV": 3.1e-16, "kT = 3 eV": 2.8e-15, "kT = 5 eV": 1.9e-14, "kT = 10 eV": 1e-13}, "agreement": "Its first level, at 9.64 eV, is 2% above ωB97M-V's vertical ionisation energy. Its peak is 14% above that on Hartree–Fock's levels, and its rate at kT = 3 eV is 33% above theirs."}, "in_ωB97M-V": {"dipole_moment_D": 0.93, "mean_polarisability_Å³": 11.7}, "atoms_in_ωB97X-D3(BJ)_Å": "S 0.000 0.000 0.000; Cl -1.863 -0.224 -1.057; Cl -0.788 0.619 1.721; Cl 1.798 1.180 0.113", "run_times": ["ωB97X-D3(BJ) relaxations of a neutral species, with its vibrations, and its single points in four functionals and with spin–orbit coupling, and its ions at that structure, its Hartree–Fock orbitals and its dipole in small fields, in PySCF (4 atoms): 335 s on 4 vCPUs (AMD EPYC).", "ωB97X-D3(BJ) single points of a neutral and its cation, with the neutral's Hartree–Fock orbitals and G0W0 levels, in PySCF (4 atoms): 49 s on 4 vCPUs (AMD EPYC)."]}